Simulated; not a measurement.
{"fragment": "SiCl2CH3", "formula": "SiCH3Cl2", "face": "C54-TiSi₂(111)", "about": "Part of a network of reactions for the thermal atomic layer deposition of TiSi2 on itself. The slab was cut from the crystal at rev-vdW-DF2's lattice (a = 4.805, b = 8.267, c = 8.541 Å), and is 6.9 Å thick, with its lowest 42% of atoms held and Si outermost. In rev-vdW-DF2 it had the lowest surface energy of 26 endings of 9 low-index faces that aren't polar, each in its smallest cell, at chemical potentials midway between those of the film's equilibria with its two neighbouring solids. In rev-vdW-DF2's tests of this slab with Cl, CO and an adatom, a finer k-mesh than the energies' moved an energy of adsorption by up to 0.01 eV (1.1%), a wider cell (where the site was the same) by 0.006 eV (0.5%), and more held layers by 0.04 eV (3.5%), where the percentages are of those energies' mean size. The film is taken to be this form of the crystal, though it may grow in another, or be amorphous.", "method": "Plane-wave PAW DFT. rev-vdW-DF2 made the structures and vibrations, from starts that learned potentials proposed, and r²SCAN+rVV10, optB88-vdW and RPBE are single points on those structures. optB88-vdW is close kin to rev-vdW-DF2, so their agreement shows little, and RPBE has no dispersion, so it binds large fragments too weakly. A star marks what is adsorbed. Each fragment is alone in its cell on a clean face, where a film that grows is crowded and rough. Energies are electronic, with no zero-point energy unless they say so. The slab is Ti24Si48, with its lowest 30 atoms held, in a cell of 1.36 nm² by 25 Å, with a dipole correction. Its k-mesh is 2×2 shifted for structures and 3×3 for energies, which are extrapolated from a Gaussian smearing of 0.2 eV. Each energy had a search for lower electronic states. rev-vdW-DF2's also tested for a magnet, and the other methods have spin only where it found one. Free molecules and solids were relaxed in rev-vdW-DF2 too, in cells and meshes of their own, and each method has one cutoff for them and the slab. Atoms count as bonded within 1.22 times the sum of their covalent radii plus 0.1 Å, and hollows of different stacking aren't told apart. Wavenumbers are with the slab held still, so by the reduced mass the stretch of a bond to one of its atoms is too low, by up to about half where that atom is much the lighter.", "search": "The learned potential PET-MAD relaxed 112 starts, which were made by docking it at random sites. It then tried 64 changes to the lowest. Another learned potential relaxed 144 more starts. DFT relaxed 5 of the proposed structures.", "known_errors": ["Against 9 binding energies of H, O and small molecules on Ru, Rh and Ir, derived from measurements, the mean absolute error was 0.33 eV (29% of the mean size) in rev-vdW-DF2, 0.49 (43%) in r²SCAN+rVV10, 0.33 (29%) in optB88-vdW and 0.29 (25%) in RPBE. In rev-vdW-DF2, all of them were too strong. RPBE's error is mostly that of NH₃ and two alkanes, which it binds too weakly or not at all. In rev-vdW-DF2, 7 differences between them of over 0.2 eV (0.61 on average) were 25% off, and 100% had the right sign. So rev-vdW-DF2 missed our pass mark (0.2 eV and 25%, with differences under 50% off and 85% right in sign). Trends between faces are barely tested. No measured case had a halogen, a precursor or a large ligand, or was on Mo or a compound.", "A random 75 early fragments were searched again, about three times as hard and from another seed. In rev-vdW-DF2 that found a state over 0.1 eV lower (3% of a mean formation energy) in 6 of them, by at most 0.8 eV. The larger ones among them had had about 50 to 65 starts on PET-MAD, where later ones have 112."], "first_starts_that_became_something_else_on_PET-MAD": {"SiClCH3* + Cl*": 7, "SiCH3* + 2 Cl*": 1}, "formation_energy_eV": {"reaction": "CH4(g) + SiH4(g) + 2 HCl(g) → SiCl2CH3* + 3.5 H2(g)", "rev-vdW-DF2": -2.2, "r²SCAN+rVV10": -2.17, "optB88-vdW": -2.26, "RPBE": -1.01, "range": "1.25 eV, 65% of their mean size (0.09 eV without RPBE)", "signs": "agree"}, "in_rev-vdW-DF2": {"bonded": "Si to 1 Ti", "bonds_to_the_slab_Å": {"Si5–Ti(s)": [2.66]}, "own_bonds_Å": {"C1–H2": 1.1, "C1–H3": 1.1, "C1–H4": 1.1, "C1–Si5": 1.89, "Si5–Cl6": 2.14, "Si5–Cl7": 2.15}, "bader_charge_e": -0.41, "bader_charges_e": {"C1": -0.69, "H2": 0.03, "H3": 0.01, "H4": 0.01, "Si5": 1.71, "Cl6": -0.75, "Cl7": -0.74}, "work_function_eV": {"clean": 4.68, "with_it": 5.04}, "d_band_centre_of_the_bonded_atoms_when_clean_eV": 1.13, "largest_move_of_a_slab_atom_Å": 0.06, "wavenumbers_cm-1": "30 33 55 105 113 146 165 171 208 258 407 430 662 765 772 1221 1391 1392 2932 3015 3026", "poses_and_their_eV_above_it_on_the_structures_mesh": [["Si to 1 Ti", 0.0], ["Si to 1 Ti", 0.03], ["Si to 1 Si", 0.26]], "structure_Å": "C1 0.00 0.00 2.76; H2 0.24 -0.20 3.82; H3 0.04 1.09 2.59; H4 -1.02 -0.35 2.55; Si5 1.24 -0.89 1.66; Cl6 1.21 -2.88 2.44; Cl7 3.09 -0.16 2.47; Ti(s) 0.84 -0.53 -0.94"}, "run_times": ["a search for a fragment's poses with the learned potential PET-MAD (79 atoms): 400 s on 16 vCPUs (AMD EPYC).", "relaxations with a learned potential, and not DFT (79 atoms): 19 s on one shared H100.", "rev-vdW-DF2 relaxation of a slab, 6 runs (72 to 79 atoms): 25 to 134 s each on 16 vCPUs (AMD EPYC).", "rev-vdW-DF2 single point on a slab, with a search for lower electronic states, 3 runs (72 to 79 atoms): 14 to 333 s each on 16 vCPUs (AMD EPYC).", "r²SCAN+rVV10 single point on a slab, with a search for lower electronic states, 2 runs (72 to 79 atoms): 85 to 131 s each on 16 vCPUs (AMD EPYC).", "optB88-vdW single point on a slab, with a search for lower electronic states, 2 runs (72 to 79 atoms): 27 to 44 s each on 16 vCPUs (AMD EPYC).", "RPBE single point on a slab, with a search for lower electronic states, 2 runs (72 to 79 atoms): 19 to 45 s each on 16 vCPUs (AMD EPYC).", "rev-vdW-DF2 force constants of an adsorbate by finite differences in the DFT code, 2 runs (79 atoms): 284 to 498 s each on 16 vCPUs (AMD EPYC)."]}